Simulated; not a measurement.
{"formula": "Zr3Co2Pd", "space_group": "P4/mmm", "property": "Bader charges", "method": {"name": "r²SCAN, with Bader's analysis of the density", "program": "our DFT code", "known_error": "In our tests on over 100 crystals, our DFT code's and VASP's mean charges of an element differed by 0.01 e in the median, and by about 0.3 e at most, in perchlorates, where our DFT code's match a calculation with all the electrons."}, "notes": ["Sites are numbered by element in the order of the structure's list, and are given only where an element's atoms differ by 0.05 e or more.", "A Bader charge is not an oxidation state: in a salt it's usually smaller, and in an alloy it also counts how the atoms share the space.", "Our own script averages the atoms' charges, and gives any maximum of the density on a bond between two like atoms of a non-metal or metalloid to those atoms.", "Electrons between the atoms, as in an electride, count as an atom's unless the density has a maximum there.", "The remaining notes are on the crystal's structure and ground state.", "r²SCAN puts the magnetic metals Cr, Fe and Co too low in energy beside many of their compounds, so one that has been made can seem unstable, most of all where that element is among its competing phases.", "r²SCAN can give a metal moments that are too large, or that the real one lacks, and can choose the wrong order."], "structure": {"cell": {"a": 3.208, "c": 10.03}, "sites": [["Zr", "1a", 0, 0, 0], ["Zr", "2g", 0, 0, 0.321], ["Co", "2h", 0.5, 0.5, 0.1604], ["Pd", "1d", 0.5, 0.5, 0.5]], "relaxed_in": "r²SCAN", "starting_structure": "a calculated one from the Alexandria database"}, "values": {"mean_charges_e": {"Zr": 1.37, "Co": -1.33, "Pd": -1.46}, "charges_of_unlike_sites_e": {"Zr1": 1.31, "Zr2": 1.4}, "mean_basin_volumes_Å3": {"Zr": 14.6, "Co": 18.6, "Pd": 22.2}}, "ground_state": {"method": "r²SCAN", "program": "our DFT code", "energy_above_hull_meV_per_atom": 32, "magnetic_order": "antiferromagnetic"}, "run_times": {"this_property": ["Our DFT code, r²SCAN single point with Bader charges (6 atoms, 864 k-points, spin-polarised): 1.9 min on 4 vCPUs (AMD EPYC)."]}}